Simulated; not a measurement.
{"material": "amorphous Si₇₉Zr₂₁ oxynitride with 50% N", "family": "silicate glasses and oxynitrides", "design": {"base": "Si", "second": "Zr", "second_percent": 21, "third": null, "third_percent": 0, "fourth": null, "fourth_percent": 0, "nitrogen": 50}, "nominal_atomic_percent": {"N": 30.77, "O": 30.77, "Si": 30.38, "Zr": 8.08}, "method": "One cell of this glass, which learned potentials quenched from the melt and DFT then relaxed. One cell's values scatter about the glass's. Springs kept the hot anions from pairing. So fast a quench leaves more disorder than a real glass has, and the composition may really crystallise or unmix. VASP then calculated the cells in r²SCAN+rVV10 at one k-point, without spin. A cell counts as relaxed if no force is over 0.15 eV/Å. A learned potential proposes how the ions follow a strain or a field, and directions in which it slides are pinned. That can leave one cell's modulus a fifth too high. The moduli are Voigt's averages, an upper bound. Neighbours are counted within 1.32 times the cation's usual distance to its three nearest anions, and their means are over the cations. The mean bond length averages each kind of bond's median. The formation energy is from the elements' crystals and molecules, whose runs had their own cutoff and k-meshes, with no correction. The electrons' responses are plain r²SCAN's. The spectrum is of independent electrons on a finer mesh, with the empty bands raised by HSE06's shift. Tauc's line is fitted where α is 30,000 to 200,000 per cm, and no gap is given where it ends well below the cells' lowest transitions. The index is at 633 nm, from ε∞ in a finite field, with that spectrum's dispersion.", "check_against_measurements": {"summary": "Against measurements on dense films and bulk glasses of oxides and oxynitrides, this method's mean error, and its root-mean-square error in a change, were: density 1% low and 5% (45 cases); Young's modulus 18% low and 21% (29 cases); index 1% high and 3% (34 cases); dielectric constant κ 3% low and 37% (76 cases); Tauc gap 13% low and 23% (31 cases, and 1 with no value). Over amorphous materials of all sorts, they were 1% high and 2% for 50 bond lengths, and 1% high and 13% for 53 coordination numbers. No formation energy or thermal conductivity was compared.", "properties": {"density": {"bar": "met", "least_change_taken_as_resolved": "12%"}, "Young's modulus": {"bar": "missed, with an error in a change of 21% (23% among films), against a bar of 11% and 64% for predicting no change", "least_change_taken_as_resolved": "26%"}, "refractive index": {"bar": "missed, with an error in a change of 4.1% among films, against a bar of 3.5% and 19% for predicting no change", "least_change_taken_as_resolved": "7%"}, "dielectric constant κ": {"bar": "missed, with an error in a change of 37% (45% among films), against a bar of 15% and 90% for predicting no change", "least_change_taken_as_resolved": "57%"}, "Tauc gap": {"bar": "missed, with an error in a change of 23%, against a bar of 9% and 39% for predicting no change", "least_change_taken_as_resolved": "26%"}, "mean bond length": {"bar": "missed, with an error in a change of 2.7% among films, against a bar of 2% and 22% for predicting no change", "least_change_taken_as_resolved": "4%"}, "mean coordination number": {"bar": "missed, with an error in a change of 13% (15% among films), against a bar of 10% and 69% for predicting no change", "least_change_taken_as_resolved": "17%"}}}, "atoms_in_the_cell": {"N": 30, "O": 29, "Si": 29, "Zr": 8}, "density_g_per_cm3": 3.432, "youngs_modulus_gpa": 144.843, "mean_coordination": 4.297, "mean_bond_length_angstrom": 1.808, "formation_energy_ev_per_atom": -2.048, "bulk_modulus_gpa": 115.491, "shear_modulus_gpa": 56.098, "failures": [], "structure_from_the_learned_potential": {"cubic_cell_side_angstrom": 10.561, "positions_angstrom": {"N": [[5.769, 9.961, 9.679], [0.966, 5.307, 7.905], [3.828, 8.028, 10.462], [7.425, 7.022, 3.421], [6.016, 10.324, 6.704], [3.615, 1.285, 5.897], [0.987, 1.241, 7.931], [2.687, 4.196, 6.496], [10.182, 7.654, 3.67], [0.927, 0.695, 5.533], [8.78, 0.961, 6.99], [4.29, 9.38, 4.498], [1.212, 5.807, 2.995], [10.331, 3.196, 6.13], [1.108, 7.784, 1.159], [2.102, 7.481, 5.231], [8.644, 3.905, 3.592], [6.453, 1.906, 10.518], [4.71, 10.316, 1.453], [10.298, 8.428, 7.103], [0.058, 5.455, 5.359], [3.372, 8.115, 2.587], [8.731, 6.103, 7.966], [3.011, 9.701, 7.022], [4.535, 6.397, 4.501], [2.895, 5.59, 0.913], [5.953, 4.205, 4.437], [7.628, 1.468, 4.514], [7.646, 4.139, 0.969], [7.916, 8.882, 8.129]], "O": [[0.595, 0.464, 0.883], [9.329, 5.997, 1.648], [3.564, 3.924, 3.567], [4.746, 3.62, 0.759], [9.206, 0.978, 9.92], [6.43, 8.065, 0.822], [5.165, 5.83, 9.824], [2.024, 2.9, 0.441], [8.421, 0.404, 1.841], [8.254, 9.547, 4.11], [7.379, 3.683, 8.341], [10.2, 0.672, 3.428], [10.416, 6.879, 9.704], [3.398, 4.17, 9.122], [2.374, 0.17, 3.111], [8.16, 7.505, 5.733], [9.769, 4.163, 9.529], [6.112, 2.374, 6.386], [6.148, 5.694, 7.097], [3.198, 6.606, 8.16], [9.516, 9.15, 0.133], [1.074, 9.21, 9.24], [5.347, 7.995, 8.086], [10.387, 3.573, 1.551], [8.044, 4.633, 5.918], [6.295, 2.498, 2.589], [3.74, 1.132, 9.844], [1.433, 2.557, 3.579], [5.408, 5.561, 2.117]], "Si": [[0.138, 6.844, 2.22], [2.64, 5.016, 8.004], [5.184, 0.777, 10.492], [5.171, 8.998, 0.424], [1.166, 1.01, 3.86], [8.784, 7.684, 7.263], [7.152, 1.105, 6.202], [4.721, 5.033, 3.474], [2.821, 7.276, 1.176], [3.554, 7.772, 4.277], [4.022, 4.807, 10.519], [10.391, 1.568, 6.58], [6.236, 3.102, 1.105], [9.421, 4.256, 5.104], [7.124, 3.027, 3.881], [2.171, 0.637, 6.695], [8.618, 0.426, 3.496], [9.076, 4.318, 1.965], [6.281, 9.365, 8.163], [4.373, 10.258, 5.995], [4.462, 7.143, 9.13], [8.593, 7.976, 4.154], [9.593, 0.143, 0.74], [7.542, 4.993, 7.471], [0.335, 8.28, 10.338], [0.962, 4.422, 6.398], [3.717, 9.823, 2.831], [10.113, 5.561, 8.834], [0.836, 6.643, 4.447]], "Zr": [[7.074, 6.415, 1.56], [9.609, 10.051, 8.316], [8.276, 2.837, 9.823], [1.747, 8.098, 7.222], [1.8, 1.307, 10.025], [6.464, 6.171, 5.142], [1.801, 3.936, 2.155], [4.335, 3.146, 5.64]]}}, "structure_relaxed_by_dft": {"cubic_cell_side_angstrom": 10.552, "positions_angstrom": {"N": [[5.756, 9.964, 9.661], [0.968, 5.262, 7.905], [3.817, 8.016, 10.434], [7.408, 6.991, 3.432], [6.015, 10.311, 6.695], [3.608, 1.27, 5.882], [0.99, 1.243, 7.904], [2.688, 4.189, 6.476], [10.164, 7.657, 3.67], [0.926, 0.672, 5.515], [8.775, 0.957, 6.977], [4.282, 9.365, 4.489], [1.196, 5.8, 2.987], [10.324, 3.185, 6.099], [1.121, 7.79, 1.165], [2.105, 7.472, 5.234], [8.625, 3.918, 3.588], [6.462, 1.912, 10.509], [4.683, 10.319, 1.432], [10.307, 8.42, 7.122], [0.059, 5.459, 5.365], [3.387, 8.093, 2.574], [8.737, 6.101, 7.981], [3.013, 9.69, 7.018], [4.523, 6.378, 4.51], [2.872, 5.579, 0.884], [5.935, 4.21, 4.438], [7.633, 1.485, 4.518], [7.626, 4.145, 0.976], [7.92, 8.88, 8.134]], "O": [[0.593, 0.469, 0.918], [9.321, 6.008, 1.631], [3.547, 3.921, 3.535], [4.719, 3.597, 0.773], [9.216, 0.972, 9.919], [6.418, 8.071, 0.819], [5.162, 5.808, 9.819], [1.999, 2.88, 0.423], [8.388, 0.437, 1.842], [8.206, 9.538, 4.1], [7.427, 3.642, 8.317], [10.18, 0.622, 3.422], [10.501, 6.932, 9.64], [3.413, 4.137, 9.103], [2.368, 0.146, 3.103], [8.156, 7.51, 5.739], [9.76, 4.219, 9.599], [6.101, 2.374, 6.367], [6.16, 5.689, 7.125], [3.204, 6.579, 8.142], [9.502, 9.13, 0.194], [1.066, 9.307, 9.268], [5.351, 7.983, 8.082], [10.357, 3.552, 1.551], [8.039, 4.636, 5.915], [6.276, 2.502, 2.599], [3.738, 1.155, 9.797], [1.427, 2.529, 3.559], [5.396, 5.563, 2.107]], "Si": [[0.135, 6.856, 2.214], [2.648, 4.986, 7.992], [5.18, 0.797, 10.465], [5.154, 8.998, 0.415], [1.158, 0.978, 3.843], [8.788, 7.681, 7.269], [7.15, 1.109, 6.2], [4.716, 5.029, 3.47], [2.82, 7.26, 1.164], [3.552, 7.757, 4.269], [4.01, 4.783, 10.507], [10.382, 1.56, 6.553], [6.223, 3.099, 1.109], [9.414, 4.261, 5.09], [7.107, 3.037, 3.894], [2.168, 0.631, 6.681], [8.589, 0.431, 3.499], [9.057, 4.323, 1.964], [6.278, 9.358, 8.156], [4.373, 10.242, 5.989], [4.464, 7.122, 9.115], [8.57, 7.969, 4.152], [9.581, 0.149, 0.768], [7.556, 4.979, 7.478], [0.358, 8.322, 10.349], [0.961, 4.406, 6.383], [3.719, 9.802, 2.818], [10.128, 5.583, 8.844], [0.834, 6.641, 4.442]], "Zr": [[7.065, 6.417, 1.549], [9.596, 10.055, 8.312], [8.303, 2.847, 9.837], [1.76, 8.081, 7.215], [1.791, 1.271, 10.002], [6.453, 6.177, 5.169], [1.79, 3.918, 2.146], [4.312, 3.129, 5.614]]}}, "run_times": ["melt and quench on the learned potential PET-MAD-S 1.6 (with VASP's single points, to correct its pressure), 6 runs (96 to 104 atoms): 5,525 to 9,764 s each on 4 vCPUs (AMD EPYC).", "r²SCAN+rVV10 relaxation in VASP, 6 runs (96 to 104 atoms): 140 to 504 s each on 16 vCPUs (AMD EPYC, Intel Xeon).", "r²SCAN response to a field in VASP, 4 runs (96 to 104 atoms): 961 to 4,154 s each on 16 vCPUs (AMD EPYC, Intel Xeon).", "r²SCAN+rVV10 force constants in VASP, 4 runs (96 to 104 atoms): 260 to 609 s each on 16 vCPUs (AMD EPYC).", "r²SCAN+rVV10 elastic constants in VASP, 6 runs (96 to 104 atoms): 498 to 1,000 s each on 16 vCPUs (AMD EPYC).", "HSE06 levels in VASP, 4 runs (96 to 104 atoms): 116 to 189 s each on 16 vCPUs (AMD EPYC, Intel Xeon).", "r²SCAN optical spectrum in VASP, 4 runs (96 to 104 atoms): 259 to 756 s each on 16 vCPUs (AMD EPYC, Intel Xeon)."]}